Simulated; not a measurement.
{"formula": "CsAuCl4", "space_group": "C2/c", "property": "Seebeck coefficient against doping and temperature", "of": {"carriers": "electrons"}, "method": {"name": "Boltzmann equation at a constant relaxation time, on HSE06's bands with spin–orbit coupling, as our own script fitted them to its levels and r²SCAN's", "program": "The DFT code and BoltzTraP2 26.3.1", "known_error": "In our only tests with gaps over 1 eV in r²SCAN, on three oxides and TiCoSb, whose gaps reach 2.2 eV, it fell short of all 14 measured coefficients, typically by a third. Our checks add no k-points between the lines that a note describes, so a value can occasionally be off by several times what they show, above all where many bands cross near an edge, as in a supercell."}, "notes": ["Each mass is that of one parabolic band with as many electrons and the same conductivity or Seebeck coefficient.", "While one sign of carrier conducts, the coefficient depends on how the relaxation time changes with energy, and not on its length. The second set of values has scattering in proportion to the density of states, which in doped crystals missed measurements by more, nearly always falling short, and sometimes had the wrong sign.", "The highest power factor is sought among the dopings of 10¹⁷ to 10²¹ per cm³ that give the coefficient the carriers' own sign, and leave the Fermi level within 0.5 eV of the gap.", "Doping only moves the Fermi level in the static crystal's bands, which is crude at 10²¹ per cm³. Phonon drag and polarons are left out, and whether the crystal can be so doped or so heated isn't calculated.", "The remaining notes are on the crystal's structure and ground state.", "In our tests on compounds of Rh, Ir, Pd, Pt or Au with oxygen or a halogen, the gap in r²SCAN+rVV10 was typically 30 to 50% narrower than HSE06's, which may itself be too wide."], "caution": "Some of these results are doubtful; see the notes after them.", "values": {"net_doping_per_cm3": [1e+18, 1e+19, 1e+20, 1e+21], "seebeck_coefficient_microvolt_per_K": {"300 K": [-690, -492, -294, -103], "600 K": [-742, -543, -344, -144], "900 K": [-765, -566, -368, -166]}, "seebeck_coefficient_with_scattering_by_density_of_states_microvolt_per_K": {"300 K": [-662, -464, -268, -81], "600 K": [-721, -522, -324, -126], "900 K": [-750, -551, -353, -152]}, "seebeck_coefficient_by_axis_microvolt_per_K": {"best conducting": {"300 K": [-693, -495, -297, -104], "600 K": [-743, -544, -346, -145], "900 K": [-766, -567, -368, -167]}, "second": {"300 K": [-685, -486, -289, -100], "600 K": [-738, -540, -342, -142], "900 K": [-762, -563, -365, -162]}, "third": {"300 K": [-664, -466, -270, -99], "600 K": [-736, -538, -340, -146], "900 K": [-764, -566, -367, -167]}}, "conductivity_over_relaxation_time_1e18_per_ohm_m_s": {"300 K": [0.012, 0.12, 1.2, 11], "600 K": [0.0092, 0.092, 0.91, 8.0], "900 K": [0.0071, 0.071, 0.7, 6.2]}, "conductivity_over_relaxation_time_by_axis_1e18_per_ohm_m_s": {"best conducting": {"300 K": [0.027, 0.27, 2.7, 24], "600 K": [0.021, 0.21, 2.1, 18], "900 K": [0.016, 0.16, 1.6, 14]}, "second": {"300 K": [0.0075, 0.075, 0.74, 6.3], "600 K": [0.0056, 0.055, 0.55, 4.7], "900 K": [0.0042, 0.042, 0.41, 3.6]}, "third": {"300 K": [0.0016, 0.015, 0.15, 1.1], "600 K": [0.001, 0.01, 0.1, 0.87], "900 K": [0.00079, 0.0079, 0.078, 0.69]}}, "fermi_level_above_the_conduction_band_bottom_eV": {"300 K": [-0.15, -0.09, -0.03, 0.06], "600 K": [-0.35, -0.23, -0.11, 0.03], "900 K": [-0.57, -0.39, -0.21, -0.01]}, "conductivity_mass_in_electron_masses": {"300 K": [2.3, 2.3, 2.4, 2.7], "600 K": [3.1, 3.1, 3.1, 3.5], "900 K": [4.0, 4.0, 4.0, 4.6]}, "seebeck_mass_in_electron_masses": {"300 K": [4.6, 4.6, 4.5, 3.7], "600 K": [3.4, 3.4, 3.4, 2.9], "900 K": [2.7, 2.7, 2.7, 2.4]}, "highest_power_factor_over_relaxation_time_1e10_W_per_m_K2_s": {"300 K": 14, "600 K": 18, "900 K": 18}, "doping_at_that_power_factor_per_cm3": {"300 K": 4e+20, "600 K": 6e+20, "900 K": 7e+20}, "seebeck_coefficient_at_that_power_factor_microvolt_per_K": {"300 K": -174, "600 K": -191, "900 K": -197}, "gap_of_these_bands_eV": 3.02}, "structure": {"cell": {"a": 13.476, "b": 6.176, "c": 9.123, "beta": 107.97}, "sites": [["Cs", "4e", 0, 0.158, 0.25], ["Au", "4c", 0.25, 0.25, 0], ["Cl", "8f", 0.0782, 0.3471, 0.9414], ["Cl", "8f", 0.2172, 0.0507, 0.6283]], "relaxed_in": "r²SCAN+rVV10", "starting_structure": "a calculated one from the Materials Project"}, "ground_state": {"method": "r²SCAN+rVV10", "program": "dft", "energy_above_hull_meV_per_atom": 0, "magnetic_order": "none"}, "notes_on_the_results": {"notes": ["The bands are r²SCAN's, corrected by a fit to HSE06's own levels at 36 k-points. Near the edges the fit misses a point that is left out of it by about 4 meV, on average.", "The bands have a gap of 3.02 eV, against a gap of 1.98 eV in r²SCAN with spin–orbit coupling.", "Within 0.3 eV of their bottom, the conduction bands have minima at the zone-boundary point k = (0.5, 0.5, 0) (2 valleys) and at the zone-boundary point k = (0, 0, 0.5) (one valley, 0.14 eV higher). Here k is in the reciprocal axes of the conventional cell. Valleys with a barrier of under 15 meV between them count as one. Where two bands cross, the interpolation can make the crossing look like a valley.", "The sums count the calculated bands' states within 1.2 eV of the band edges, with BoltzTraP2's limit on the Fermi function's argument (fd._FD_XMAX) set to 60. For the second set, our script finds the mean squared velocity at each energy in bins of 0.005 meV, on up to eight randomly shifted k-meshes.", "BoltzTraP2 interpolated the bands from 1,853 k-points that symmetry leaves distinct, and misses further points near the edges by about 1 meV. The crystal's lattice planes lie up to 8.7 Å apart, so each k-point near a band edge was put on a line of 16 across the zone, at right angles to those planes. As a check, the sums were repeated with lines of half as many, and with a Fourier series that is smoother from one line to the next, each time with other random shifts. That changes the given tables of Seebeck coefficients and conductivities by 2% or less, with a coefficient's size taken as at least 86 μV/K and at most 500.", "The values without an axis are for grains of all orientations side by side. In so low a symmetry the axes are the conductivity's principal ones, which are found anew at each doping and temperature. It can conduct under 5% as well along the third as it does at best, so the coefficient there is of little use.", "The remaining notes are on the crystal's structure and ground state.", "Learned potentials relaxed some other structures of this formula and put them higher, and DFT didn't calculate them, so one may still be lower."]}, "run_times": {"this_property": ["r²SCAN single point, 2 runs (12 atoms): 9 s (30 k-points) and 18 s (120 k-points) on 4 vCPUs (AMD EPYC).", "r²SCAN single point with band energies (12 atoms, 30 k-points, bands at 74 k-points): 8 s on 16 vCPUs (AMD EPYC).", "r²SCAN single point with band energies (12 atoms, 30 k-points, bands at 34 k-points): 15 s on 4 vCPUs (AMD EPYC).", "r²SCAN+SOC single point with band energies, 5 runs (12 atoms, 30 k-points): from 11 s (bands at 6 k-points) to 41 s (bands at 79 k-points) on 16 vCPUs, summing to 1.9 min.", "Gaussian-process model of a hybrid's correction to the bands, 3 runs: 2 s each on 4 vCPUs (AMD EPYC), summing to 6 s.", "HSE06+SOC single point with band energies, 2 runs (12 atoms, 15 k-points, light settings): 80 s (bands at 12 k-points) and 1.9 min (bands at 18 k-points) on 16 vCPUs (AMD EPYC).", "r²SCAN+SOC single point with band energies, 13 runs (12 atoms, 30 k-points): from 74 s (bands at 129 k-points) to 4.2 min (bands at 130 k-points) on 16 vCPUs (Intel Xeon), summing to 26 min.", "BoltzTraP2, band interpolation and Boltzmann transport, 3 runs (12 atoms, 16 bands): from 26 s (929 irreducible k-points) to 33 s (1,853 irreducible k-points) on 4 vCPUs (AMD EPYC), summing to 90 s.", "BoltzTraP2, band interpolation and search for valleys (12 atoms, 16 bands, 174 irreducible k-points): 4 s on 4 vCPUs (AMD EPYC).", "Together these used 8.6 vCPU-hours."]}}